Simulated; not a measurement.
{"formula": "BaMg2Sb2", "space_group": "I4/mmm", "property": "surface energy and band edges", "of": {"face": "(0 0 1)", "termination": "half a plane of Ba, with Sb at 1.93 Å beneath it as cut"}, "method": {"name": "r²SCAN+rVV10 on a slab, with HSE06 for the band edges that are marked so", "program": "dft", "known_error": "In our tests on ten faces, ionisation energies were on average 0.4 eV off in HSE06 and 0.8 in r²SCAN, and up to 1.1 and 1.7 too low (MgO), and seven faces' affinities 0.3 and 0.4 eV off on average, and up to 0.9 and 1.2; the surface energy is untested."}, "notes": ["The cut leaves half of one plane on each side, and a face that ends in a whole plane can have very different values.", "The cut breaks 19.3 Ba–Sb (3.75 Å) bonds per nm², for the two new faces together.", "The slab is bare and stoichiometric. A learned potential (PET-OMat) chose its cut and starting positions, from which r²SCAN+rVV10 relaxed it, with its middle held. A reconstruction may have been missed.", "The values leave out spin–orbit coupling.", "The remaining notes are on the crystal's structure and ground state.", "Without spin–orbit coupling, a narrow gap in r²SCAN+rVV10 of a compound of Sb, Te, Hg or Tl can be too wide as well as too narrow."], "values": {"surface_energy_J_per_m2": 0.57, "ionisation_energy_eV": 2.14, "electron_affinity_eV": 1.46, "ionisation_energy_hse06_eV": 2.21, "electron_affinity_hse06_eV": 1.33, "gap_at_face_eV": 0.68, "tensile_surface_stress_averaged_over_directions_N_per_m": -0.8, "outer_atoms_move_out_from_slab_middle_A": {"Ba": -0.75}}, "structure": {"cell": {"a": 4.55, "c": 14.722}, "sites": [["Ba", "2a", 0, 0, 0], ["Mg", "4d", 0, 0.5, 0.25], ["Sb", "4e", 0, 0, 0.3685]], "relaxed_in": "r²SCAN+rVV10", "starting_structure": "a calculated one from the Open Quantum Materials Database", "slab": {"atoms": 30, "thickness_A": 22.1, "surface_cell": {"a": 6.43, "b": 6.43, "gamma": 90.0}}}, "ground_state": {"method": "r²SCAN+rVV10", "program": "dft", "energy_above_hull_meV_per_atom": 37, "magnetic_order": "none"}, "notes_on_the_results": {"notes": ["The remaining notes are on the crystal's structure and ground state.", "The crystal lies 37 meV per atom above another structure of this formula, a measured one (COD 7221202) in space group P-3m1."]}, "run_times": {"this_property": ["The learned potential PET-OMat, first guess at the structure, which DFT may not use (5 atoms): 10 s on 4 vCPUs (Intel Xeon).", "The learned potential PET-OMat, screening and relaxations of candidate slabs, 3 runs (at most 128 atoms): from 27 s (1 face) to 2.0 min (13 faces) on 16 vCPUs (Intel Xeon), summing to 3.4 min.", "r²SCAN+rVV10 relaxation in a fixed cell, 8 runs (cell with vacuum): from 15 s (25 atoms, 15 k-points, 4 steps) to 1.8 min (60 atoms, 9 k-points, 8 steps) on 16 vCPUs, summing to 5.5 min.", "r²SCAN+rVV10 single point, 7 runs: from 14 s (10 atoms, 5×5×5 k-mesh) to 47 s (25 atoms, 8 k-points, cell with vacuum) on 4 vCPUs (Intel Xeon), summing to 3.4 min.", "r²SCAN+rVV10 single point, 9 runs: from 10 s (10 atoms, 128 k-points) to 1.9 min (60 atoms, 16 k-points, cell with vacuum) on 16 vCPUs, summing to 5.3 min.", "r²SCAN+rVV10 single point with band energies, 4 runs (cell with vacuum): from 44 s (30 atoms, 28 k-points, bands at 29 k-points) to 91 s (60 atoms, 16 k-points, bands at 17 k-points) on 16 vCPUs, summing to 4.2 min.", "r²SCAN+rVV10 single point with band energies (5 atoms, 147 k-points, bands at 1 k-point): 10 s on 4 vCPUs (Intel Xeon).", "HSE06 single point with band energies (5 atoms, 147 k-points, bands at 5 k-points): 14 s on 16 vCPUs (AMD EPYC).", "HSE06 single point, 4 runs (cell with vacuum): from 39 s (20 atoms, 9 k-points) to 2.0 min (25 atoms, 8 k-points) on 16 vCPUs (Intel Xeon), summing to 5.5 min.", "Together these used 6.7 vCPU-hours.", "These runs were for 4 cuts of its faces together."]}}